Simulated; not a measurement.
{"formula": "Ni2MnS6", "space_group": "C2/m", "property": "electric field gradients and quadrupole couplings", "method": {"name": "r²SCAN+rVV10", "program": "our DFT code", "known_error": "In our tests on 74 crystals, none a known magnet or with a U, 83 quadrupole couplings lay typically 10% from the measured ones, but small ones can be far off, and in four salts with nearly degenerate d orbitals Fe's Mössbauer splittings were mostly 1.6 to 3 times too large."}, "notes": ["The gradients are for atoms at rest. Vzz is the tensor's principal value of largest size. A coupling is the size of eQVzz/h, for the isotope's tabulated quadrupole moment Q (Stone, IAEA, INDC(NDS)-0833, 2021). A site's number counts its element's sites in the structure's order.", "The gradient at Ni is less sure than the known error says. In our repeats of gradients over 0.3 × 10²¹ V/m² that passed our other checks, our DFT code's and VASP's sizes differed by over a quarter at 17 of 48 sites of Ni and 12 of 44 of Ir, against 4% of all others.", "The remaining notes are on the crystal's structure and ground state.", "r²SCAN+rVV10 can choose the wrong magnetic order, or give one to a crystal that really has none."], "caution": "The crystal's structure or ground state is in some doubt; see the notes after the results.", "values": {"sites": {"Ni": {"Vzz_1e21_V_per_m2": 0.76, "asymmetry": 0.21, "isotope": "61Ni", "quadrupole_coupling_size_MHz": 2.96, "highest_NQR_line_MHz": 1.49}, "Mn": {"Vzz_1e21_V_per_m2": -1.01, "asymmetry": 0.63, "Vzz_axis": "at 52° to its shortest bond (to S)", "isotope": "55Mn", "quadrupole_coupling_size_MHz": 8.09, "highest_NQR_line_MHz": 2.27}, "S1": {"Vzz_1e21_V_per_m2": -5.78, "asymmetry": 0.17, "isotope": "33S", "quadrupole_coupling_size_MHz": 9.69, "highest_NQR_line_MHz": 4.87}, "S2": {"Vzz_1e21_V_per_m2": -2.78, "asymmetry": 0.37, "isotope": "33S", "quadrupole_coupling_size_MHz": 4.66, "highest_NQR_line_MHz": 2.38}, "S3": {"Vzz_1e21_V_per_m2": 5.11, "asymmetry": 0.53, "isotope": "33S", "quadrupole_coupling_size_MHz": 8.58, "highest_NQR_line_MHz": 4.48}}}, "structure": {"cell": {"a": 11.296, "b": 3.313, "c": 9.464, "beta": 116.48}, "sites": [["Ni", "4i", 0.333, 0, 0.6661], ["Mn", "2a", 0, 0, 0], ["S", "4i", 0.015, 0, 0.2531], ["S", "4i", 0.3164, 0, 0.4218], ["S", "4i", 0.3387, 0, 0.9098]], "relaxed_in": "r²SCAN+rVV10", "starting_structure": "a calculated one from the Alexandria database"}, "ground_state": {"method": "r²SCAN+rVV10", "program": "our DFT code", "energy_above_hull_meV_per_atom": 96, "magnetic_order": "antiferromagnetic"}, "notes_on_the_results": {"notes": ["By Löwdin's projections, Mn's d orbitals hold 5.41 electrons, and dxy + dx²−y² − (dxz + dyz)/2 − dz² is 0.00, with z along the axis of Vzz. These counts move charge from anions to cations, so they compare only between sites with like neighbours, and to about 0.03 electron. A positive imbalance makes Vzz more positive, but uneven p orbitals, which aren't counted, often outweigh it.", "The gradients are those of the magnetic state, whose order, uneven filling of the orbitals or slight distortion can give a site a gradient or an asymmetry that the structure's symmetry forbids. Where it makes a site's atoms differ, the largest is given. Vzz runs from +0.72 to +0.76 at Ni, from −2.78 to −2.67 at S2 and from +4.44 to +5.11 at S3. An NQR line leaves out the hyperfine field of that order, which would split it.", "The remaining notes are on the crystal's structure and ground state.", "In its magnetic order, a distortion shifts atoms by up to 0.01 Å, which is averaged out in the structure that is given.", "Calculated moments can open a gap as narrow as this crystal's in one that is really a metal, as r²SCAN's do in TaSe₂, though a real gap may also be wider."]}, "run_times": {"this_property": ["Our DFT code, r²SCAN+rVV10 single point with electric field gradients, 2 runs (36 atoms, spin-polarised): 3.0 min (80 k-points) and 4.0 min (160 k-points) on 16 vCPUs (AMD EPYC).", "Our DFT code, r²SCAN+rVV10 single point (36 atoms, 256 k-points, spin-polarised): 17 min on 16 vCPUs (AMD EPYC).", "Together these used 6.4 vCPU-hours."]}}